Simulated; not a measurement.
{"formula": "C11H23Cl2NSi2Ti", "space_group": "P-1", "property": "orbital make-up of the electronic states", "method": {"name": "r²SCAN+rVV10, with Löwdin's projections of the states", "program": "our DFT code", "known_error": "In our tests on 61 crystals, our DFT code and VASP agreed within 0.05 eV on a centre and 1 point on a share nine times in ten, but another choice of orbitals often changes a share by 10 to 60% of itself, and typically moves a centre by 0.1 eV, or by 0.3 for an early metal's d and 0.7 for a metal's p."}, "notes": ["Our DFT code projects the states on free atoms' orbitals, made orthogonal by Löwdin's method, and our own script averages over energy, so counts and shares are approximate.", "A shell's centre is the mean energy of the middle 80% of its filled states, over all its element's atoms, and its marks are the means around their 10% and 90% points. Its count includes its share of the bonds, so a formally empty shell has one too.", "Energies are from the valence-band top, and states are counted down to −12 eV. A shell may have gaps between its marks, so its centre is a mean and needn't be a level. Weight in a distant band can pull a mark far out, and the centre too.", "The shares of the highest filled and the lowest empty state are means over any states that are degenerate with them. Those within 0.3 eV can differ, since a flatter band nearby can outweigh that state.", "The rest of the states lies in shells that aren't named, such as most elements' outer s, or in no orbital, as between the atoms. Most metals' empty p shells aren't projected on, so their neighbours' counts and shares take in part of that weight.", "The remaining notes are on the crystal's structure and ground state.", "In a crystal of molecules, the gap in r²SCAN+rVV10 was typically 35 to 45% narrower than by G₀W₀ in our tests."], "caution": "Some of these results are doubtful; see the notes after them.", "values": {"filled_shells": {"N 2p": {"electrons_per_atom": 4.3, "centre_eV": -2.91, "lower_mark_eV": -6.4, "upper_mark_eV": -0.3}, "H 1s": {"electrons_per_atom": 0.7, "centre_eV": -5.46, "lower_mark_eV": -11.7, "upper_mark_eV": -3.0}, "Ti 3d": {"electrons_per_atom": 2.2, "centre_eV": -2.39, "lower_mark_eV": -4.3, "upper_mark_eV": -0.7}, "Si 3p": {"electrons_per_atom": 1.6, "centre_eV": -4.01, "lower_mark_eV": -11.7, "upper_mark_eV": -1.4}, "C 2p": {"electrons_per_atom": 3.3, "centre_eV": -3.82, "lower_mark_eV": -6.8, "upper_mark_eV": -1.2}, "Cl 3p": {"electrons_per_atom": 5.4, "centre_eV": -2.45, "lower_mark_eV": -3.5, "upper_mark_eV": -1.4}}, "shares_within_0.3_eV_of_the_valence_band_top_percent": {"C 2p": 48, "N 2p": 32, "Cl 3p": 10, "Ti 3d": 5, "H 1s": 1, "the rest": 4}, "shares_within_0.3_eV_of_the_conduction_band_bottom_percent": {"Ti 3d": 76, "Cl 3p": 11, "C 2p": 7, "N 2p": 1, "H 1s": 1, "Si 3p": 1, "the rest": 3}, "shares_of_the_highest_filled_state_percent": {"C 2p": 51, "N 2p": 29, "Cl 3p": 9, "Ti 3d": 6, "H 1s": 1, "the rest": 3}, "shares_of_the_lowest_empty_state_percent": {"Ti 3d": 77, "Cl 3p": 12, "C 2p": 6, "N 2p": 1, "H 1s": 1, "the rest": 3}}, "structure": {"cell": {"a": 6.684, "b": 8.711, "c": 13.922, "alpha": 83.97, "beta": 86.74, "gamma": 80.72}, "sites": [["N", "2i", 0.1914, 0.2973, 0.2735], ["H", "2i", 0.005, 0.1355, 0.4628], ["H", "2i", 0.0789, 0.3085, 0.4936], ["H", "2i", 0.1295, 0.2435, 0.9401], ["H", "2i", 0.1622, 0.3062, 0.6852], ["H", "2i", 0.1829, 0.4897, 0.6212], ["H", "2i", 0.1627, 0.587, 0.1029], ["H", "2i", 0.159, 0.9474, 0.022], ["H", "2i", 0.1909, 0.7355, 0.1759], ["H", "2i", 0.2044, 0.1258, 0.5426], ["H", "2i", 0.2359, 0.4564, 0.7451], ["H", "2i", 0.2545, 0.5022, 0.4518], ["H", "2i", 0.2049, 0.6881, 0.388], ["H", "2i", 0.2773, 0.9147, 0.322], ["H", "2i", 0.3702, 0.7002, 0.6736], ["H", "2i", 0.3811, 0.3873, 0.0292], ["H", "2i", 0.3255, 0.859, 0.5854], ["H", "2i", 0.395, 0.5824, 0.159], ["H", "2i", 0.435, 0.5652, 0.3648], ["H", "2i", 0.4273, 0.9096, 0.1601], ["H", "2i", 0.4271, 0.8206, 0.837], ["H", "2i", 0.4344, 0.9082, 0.4198], ["H", "2i", 0.4442, 0.6752, 0.5517], ["H", "2i", 0.5311, 0.9521, 0.3021], ["Ti", "2i", 0.1198, 0.2064, 0.1659], ["Si", "2i", 0.1386, 0.5025, 0.2815], ["Si", "2i", 0.3184, 0.1801, 0.3706], ["C", "2i", 0.1372, 0.4323, 0.6908], ["C", "2i", 0.1358, 0.189, 0.4775], ["C", "2i", 0.2285, 0.19, 0.997], ["C", "2i", 0.2297, 0.6102, 0.1684], ["C", "2i", 0.2427, 0.0358, 0.04], ["C", "2i", 0.2732, 0.5668, 0.3812], ["C", "2i", 0.3616, 0.2664, 0.0443], ["C", "2i", 0.3947, 0.9698, 0.3491], ["C", "2i", 0.3846, 0.0158, 0.1139], ["C", "2i", 0.4346, 0.7555, 0.6074], ["C", "2i", 0.461, 0.1574, 0.1155], ["Cl", "2i", 0.062, 0.9847, 0.7715], ["Cl", "2i", 0.1383, 0.6179, 0.8985]], "relaxed_in": "r²SCAN+rVV10", "starting_structure": "a measured one from the Crystallography Open Database"}, "ground_state": {"method": "r²SCAN+rVV10", "program": "our DFT code", "energy_above_hull_meV_per_atom": 78, "magnetic_order": "none"}, "notes_on_the_results": {"notes": ["What a shell has below the lowest energy that is counted, as in the 2s bands of N, O and F, is left out, so its count can be short. That limit may run through a band here, so the marks and centres of H 1s and Si 3p may depend on it.", "The remaining notes are on the crystal's structure and ground state.", "Its volume ends 5% smaller than in the measured structure from which it began. The calculation leaves out thermal and zero-point expansion."]}, "run_times": {"this_property": ["Our DFT code, r²SCAN+rVV10 single point with density of states (80 atoms, 36 k-points, 252-point k-mesh for the density of states): 3.0 min on 16 vCPUs (AMD EPYC)."]}}